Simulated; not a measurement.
{"formula": "GaPOS3", "space_group": "P1", "property": "band gap", "method": {"name": "HSE06, without phonons or spin–orbit coupling, but for the values that name the coupling", "program": "dft", "known_error": "In our tests on crystals other than halides to which it gave 4 to 6 eV, HSE06 missed 14 measured band gaps by 0.4 eV on average, nearly always too narrow, and 28 edges of absorption by as much, either way."}, "notes": ["HSE06's band edges were sought on its k-mesh, at points where the ground state's bands lie at or near their edges, and where its own levels pointed to a narrower gap. So a place that symmetry doesn't fix is usually taken from those bands, and is only rough.", "Coordinates of k are in the reciprocal axes of the conventional cell."], "values": {"band_gap_eV": 4.14, "gap_type": "indirect", "valence_top_at": "near k = (0.12, 0.64, −0.37)", "conduction_bottom_at": "near k = (0.09, −0.19, 0.53)", "least_direct_gap_eV": 4.21, "least_direct_gap_at": "near k = (0.08, −0.24, 0.58)", "band_gap_with_spin_orbit_eV": 4.12}, "structure": {"cell": {"a": 5.267, "b": 5.681, "c": 5.624, "alpha": 119.63, "beta": 115.01, "gamma": 91.4}, "sites": [["Ga", "1a", 0, 0, 0], ["P", "1a", 0.7671, 0.2409, 0.4839], ["O", "1a", 0.8597, 0.0136, 0.2656], ["S", "1a", 0.1234, 0.5986, 0.7836], ["S", "1a", 0.4222, 0.3528, 0.2632], ["S", "1a", 0.6344, 0.1056, 0.7001]], "relaxed_in": "r²SCAN", "starting_structure": "a calculated one from the Open Quantum Materials Database"}, "ground_state": {"method": "r²SCAN", "program": "dft", "energy_above_hull_meV_per_atom": 61, "band_gap_eV": 3.37, "magnetic_order": "none"}, "notes_on_the_results": {"notes": ["At their nearest, the two edges' k-points lie 0.19 Å⁻¹ apart.", "The gap with spin–orbit coupling is HSE06's, less the 0.02 eV that the coupling takes from the gap in r²SCAN on this structure."]}, "run_times": {"this_property": ["HSE06 single point with band energies (6 atoms, 48 k-points, bands at 10 k-points): 11 s on 16 vCPUs (AMD EPYC).", "r²SCAN+SOC single point with band energies (6 atoms, 80 k-points, with a search for the band edges over many further k-points): 16 s on 16 vCPUs (AMD EPYC).", "Together these used 7.2 vCPU-minutes.", "Of these, the runs added for a study of the band edges with spin–orbit coupling (methods run: r²SCAN+SOC) used 4.3 vCPU-minutes.", "A calculation may also rest on runs that weren't added for it."]}}